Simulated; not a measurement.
{"formula": "CaLaPdSn2", "space_group": "C2/m", "property": "Bader charges", "method": {"name": "r²SCAN, with Bader's analysis of the density", "program": "our DFT code", "known_error": "In our tests on over 100 crystals, our DFT code's and VASP's mean charges of an element differed by 0.01 e in the median, and by about 0.3 e at most, in perchlorates, where our DFT code's match a calculation with all the electrons."}, "notes": ["Sites are numbered by element in the order of the structure's list, and are given only where an element's atoms differ by 0.05 e or more.", "A Bader charge is not an oxidation state: in a salt it's usually smaller, and in an alloy it also counts how the atoms share the space.", "Our own script averages the atoms' charges, and gives any maximum of the density on a bond between two like atoms of a non-metal or metalloid to those atoms.", "Electrons between the atoms, as in an electride, count as an atom's unless the density has a maximum there.", "The values leave out spin–orbit coupling."], "structure": {"cell": {"a": 11.242, "b": 4.754, "c": 11.4, "beta": 118.1}, "sites": [["Ca", "4i", 0.1829, 0, 0.1103], ["La", "4i", 0.0085, 0, 0.3286], ["Pd", "4i", 0.2723, 0, 0.6528], ["Sn", "4i", 0.3506, 0, 0.4411], ["Sn", "4i", 0.4813, 0, 0.1188]], "relaxed_in": "r²SCAN", "starting_structure": "a calculated one from the Open Quantum Materials Database"}, "values": {"mean_charges_e": {"Ca": 1.38, "La": 1.46, "Pd": -1.07, "Sn": -0.88}, "charges_of_unlike_sites_e": {"Sn1": -0.44, "Sn2": -1.32}, "mean_basin_volumes_Å3": {"Ca": 15.9, "La": 24.1, "Pd": 26.0, "Sn": 34.2}}, "ground_state": {"method": "r²SCAN", "program": "our DFT code", "energy_above_hull_meV_per_atom": 0, "magnetic_order": "none"}, "run_times": {"this_property": ["Our DFT code, r²SCAN single point with Bader charges (10 atoms, 450 k-points): 19 s on 16 vCPUs (AMD EPYC)."]}}